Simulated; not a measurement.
{"series": "AlH2* → AlH* + H*, on the clean faces of conductors", "what_changes": "the face", "about": "These values are gathered from the members' own records, and the series may have further members that aren't given here. A pair of members is compared in the methods that have both. The methods disagree on it if two put it in opposite orders, each by more than any stated margin, and it's otherwise too close to tell if one is within that margin. Signs are counted likewise. A percentage is null where the mean size is within the margin. Agreement between methods doesn't show that they're right.", "quantities": [{"quantity": "the reaction's energy, in eV", "methods_and_checks": ["Plane-wave PAW DFT. rev-vdW-DF2 made the structures and vibrations, from starts that learned potentials proposed, and r²SCAN+rVV10, optB88-vdW and RPBE are single points on those structures. optB88-vdW is close kin to rev-vdW-DF2, so their agreement shows little, and RPBE has no dispersion, so it binds large fragments too weakly. A star marks what is adsorbed. Each fragment is alone in its cell on a clean face, where a film that grows is crowded and rough. Energies are electronic, with no zero-point energy unless they say so. Against 9 binding energies of H, O and small molecules on Ru, Rh and Ir, derived from measurements, the mean absolute error was 0.33 eV (29% of the mean size) in rev-vdW-DF2, 0.49 (43%) in r²SCAN+rVV10, 0.33 (29%) in optB88-vdW and 0.29 (25%) in RPBE. In rev-vdW-DF2, all of them were too strong. RPBE's error is mostly that of NH₃ and two alkanes, which it binds too weakly or not at all. In rev-vdW-DF2, 7 differences between them of over 0.2 eV (0.61 on average) were 25% off, and 100% had the right sign. So rev-vdW-DF2 missed our pass mark (0.2 eV and 25%, with differences under 50% off and 85% right in sign). Trends between faces are barely tested. No measured case had a halogen, a precursor or a large ligand, or was on Mo or a compound. In all 26 whole reactions that were checked against tabulated enthalpies (of metal halides, carbonyls and RuO₄), all four methods put the way from the gaseous precursor to the film too far uphill, by a mean 1.6 to 1.9 eV a molecule (47% to 57% of the mean size). Their spread doesn't show this error, and how it's shared among the steps is unknown."], "members": [{"member": "Al₃Sc(111)", "rev-vdW-DF2": -0.07, "r²SCAN+rVV10": -0.22, "optB88-vdW": -0.06, "RPBE": -0.1}, {"member": "Al₃Ta(110)", "rev-vdW-DF2": 0.62, "r²SCAN+rVV10": 0.78, "optB88-vdW": 0.63, "RPBE": 0.61}, {"member": "Al₃Ti(110)", "rev-vdW-DF2": 0.04, "r²SCAN+rVV10": 0.04, "optB88-vdW": 0.08, "RPBE": 0.12}, {"member": "CoAl(110)", "rev-vdW-DF2": -0.11, "r²SCAN+rVV10": -0.08, "optB88-vdW": -0.09, "RPBE": -0.09}, {"member": "Cu(111)", "rev-vdW-DF2": -0.16, "r²SCAN+rVV10": -0.18, "optB88-vdW": -0.14, "RPBE": -0.18}, {"member": "D0₂₃-ZrAl₃(110)", "rev-vdW-DF2": 0.02, "r²SCAN+rVV10": -0.04, "optB88-vdW": 0.05, "RPBE": 0.0}, {"member": "IrAl(110)", "note": "AlH2* is 0.77 eV higher in rev-vdW-DF2 in the lowest pose found with no bond past the usual limit.", "rev-vdW-DF2": -0.08, "r²SCAN+rVV10": -0.04, "optB88-vdW": -0.08, "RPBE": -0.06}, {"member": "Mo(110)", "rev-vdW-DF2": -0.22, "r²SCAN+rVV10": -0.23, "optB88-vdW": -0.15, "RPBE": -0.08}, {"member": "NiAl(100)", "rev-vdW-DF2": -0.29, "r²SCAN+rVV10": -0.25, "optB88-vdW": -0.33, "RPBE": -0.35}, {"member": "NiAl(110)", "rev-vdW-DF2": -0.11, "r²SCAN+rVV10": -0.15, "optB88-vdW": -0.07, "RPBE": -0.09}, {"member": "Ni₂Al₃(10-11)", "rev-vdW-DF2": -0.17, "r²SCAN+rVV10": -0.2, "optB88-vdW": -0.22, "RPBE": -0.28}, {"member": "Pt(111)", "rev-vdW-DF2": -0.49, "r²SCAN+rVV10": -0.47, "optB88-vdW": -0.55, "RPBE": -0.61}, {"member": "Rh(111)", "note": "AlH2* is 0.18 eV higher in rev-vdW-DF2 in the lowest pose found with no bond past the usual limit.", "rev-vdW-DF2": -0.06, "r²SCAN+rVV10": -0.03, "optB88-vdW": -0.04, "RPBE": -0.03}, {"member": "RhAl(110)", "rev-vdW-DF2": -0.07, "r²SCAN+rVV10": -0.04, "optB88-vdW": -0.05, "RPBE": -0.04}, {"member": "Ru(0001)", "rev-vdW-DF2": -0.13, "r²SCAN+rVV10": -0.15, "optB88-vdW": -0.05, "RPBE": 0.04}, {"member": "RuAl(100)", "rev-vdW-DF2": 0.51, "r²SCAN+rVV10": 0.71, "optB88-vdW": 0.47, "RPBE": 0.43}, {"member": "RuAl(110)", "rev-vdW-DF2": -0.13, "r²SCAN+rVV10": -0.18, "optB88-vdW": -0.05, "RPBE": 0.01}, {"member": "W(110)", "rev-vdW-DF2": -0.17, "r²SCAN+rVV10": -0.24, "optB88-vdW": -0.1, "RPBE": -0.06}, {"member": "γ-TiAl(110)", "rev-vdW-DF2": -0.57, "r²SCAN+rVV10": -0.61, "optB88-vdW": -0.52, "RPBE": -0.46}, {"member": "η₂-CuAl(001)", "rev-vdW-DF2": 0.04, "r²SCAN+rVV10": 0.21, "optB88-vdW": -0.02, "RPBE": 0.02}, {"member": "θ-CuAl₂(001)", "rev-vdW-DF2": 0.18, "r²SCAN+rVV10": 0.28, "optB88-vdW": 0.14, "RPBE": 0.12}, {"member": "θ-CuAl₂(101)", "rev-vdW-DF2": -0.13, "r²SCAN+rVV10": -0.33, "optB88-vdW": -0.04, "RPBE": -0.23}], "agreement": {"margin": 0.05, "all methods but RPBE": {"on_each_member's_sign": {"agree": 13, "disagree": 0, "too_close_to_tell": 9}, "on_each_pair's_order": {"agree": 147, "disagree": 8, "too_close_to_tell": 76}}, "all methods": {"on_each_member's_sign": {"agree": 13, "disagree": 0, "too_close_to_tell": 9}, "on_each_pair's_order": {"agree": 138, "disagree": 18, "too_close_to_tell": 75}}, "r²SCAN+rVV10 against rev-vdW-DF2": {"on_each_member's_sign": {"agree": 16, "disagree": 0, "too_close_to_tell": 6}, "on_each_pair's_order": {"agree": 166, "disagree": 3, "too_close_to_tell": 62}, "mean_difference": 0.00591, "mean_absolute_difference_as_percent_of_the_mean_size": 34.6, "mean_absolute_difference_in_changes_between_members_as_percent_of_their_mean_size": 38.9}, "optB88-vdW against rev-vdW-DF2": {"on_each_member's_sign": {"agree": 14, "disagree": 0, "too_close_to_tell": 8}, "on_each_pair's_order": {"agree": 162, "disagree": 0, "too_close_to_tell": 69}, "mean_difference": 0.0164, "mean_absolute_difference_as_percent_of_the_mean_size": 21.5, "mean_absolute_difference_in_changes_between_members_as_percent_of_their_mean_size": 20.4}, "RPBE against rev-vdW-DF2": {"on_each_member's_sign": {"agree": 15, "disagree": 0, "too_close_to_tell": 7}, "on_each_pair's_order": {"agree": 156, "disagree": 7, "too_close_to_tell": 68}, "mean_difference": 0.0109, "mean_absolute_difference_as_percent_of_the_mean_size": 34.3, "mean_absolute_difference_in_changes_between_members_as_percent_of_their_mean_size": 36.4}}}, {"quantity": "the barrier, as the rise from the reactants to the highest of them, the top and the products, in eV", "methods_and_checks": ["Plane-wave PAW DFT. rev-vdW-DF2 made the structures and vibrations, from starts that learned potentials proposed, and r²SCAN+rVV10, optB88-vdW and RPBE are single points on those structures. optB88-vdW is close kin to rev-vdW-DF2, so their agreement shows little, and RPBE has no dispersion, so it binds large fragments too weakly. A star marks what is adsorbed. Each fragment is alone in its cell on a clean face, where a film that grows is crowded and rough. Energies are electronic, with no zero-point energy unless they say so. Against 15 barriers of small molecules on Ru, Rh, Ir and NiAl, derived from measurements (three are those of functionals that match molecular beams, one of them RPBE), the mean absolute error was 0.41 eV (46% of the mean size) in rev-vdW-DF2, 0.50 (55%) in r²SCAN+rVV10, 0.35 (39%) in optB88-vdW and 0.16 (18%) in RPBE. On average rev-vdW-DF2 put the 7 from the gas 0.56 eV (77%) too low, the 5 splittings on the surface 0.29 eV (31%) too low and the 3 recombinations 0.28 eV (22%) too high. In rev-vdW-DF2, 29 differences between them of over 0.2 eV (0.87 on average) were 58% off, and 86% had the right sign. So rev-vdW-DF2 missed our pass mark (0.2 eV and 25%, with differences under 50% off and 85% right in sign). RPBE met it. Trends between faces are barely tested. No measured case had a halogen, a precursor or a large ligand, or was on Mo or a silicide. In all 26 whole reactions that were checked against tabulated enthalpies (of metal halides, carbonyls and RuO₄), all four methods put the way from the gaseous precursor to the film too far uphill, by a mean 1.6 to 1.9 eV a molecule (47% to 57% of the mean size). Their spread doesn't show this error, and how it's shared among the steps is unknown."], "members": [{"member": "Al₃Sc(111)", "rev-vdW-DF2": 0.48, "r²SCAN+rVV10": 0.36, "optB88-vdW": 0.51, "RPBE": 0.42}, {"member": "Al₃Ta(110)", "note": "On a rigid slab the saddle has no imaginary mode, so its lowest one is left out of the rates. The minimum just after the top lies 0.25 eV below the products apart, so the way back from there is that much higher.", "rev-vdW-DF2": 0.62, "r²SCAN+rVV10": 0.78, "optB88-vdW": 0.63, "RPBE": 0.61}, {"member": "Al₃Ti(110)", "rev-vdW-DF2": 0.3, "r²SCAN+rVV10": 0.34, "optB88-vdW": 0.35, "RPBE": 0.4}, {"member": "CoAl(110)", "rev-vdW-DF2": 0.03, "r²SCAN+rVV10": 0.04, "optB88-vdW": 0.04, "RPBE": 0.04}, {"member": "Cu(111)", "rev-vdW-DF2": 0.05, "r²SCAN+rVV10": 0.06, "optB88-vdW": 0.07, "RPBE": 0.05}, {"member": "D0₂₃-ZrAl₃(110)", "rev-vdW-DF2": 0.26, "r²SCAN+rVV10": 0.31, "optB88-vdW": 0.27, "RPBE": 0.27}, {"member": "IrAl(110)", "note": "The Al–H distance is already 2.12 Å in the minimum before this saddle, as such a bond is stretched in the reactant too. AlH2* is 0.77 eV higher in rev-vdW-DF2 in the lowest pose found with no bond past the usual limit.", "rev-vdW-DF2": 0.16, "r²SCAN+rVV10": 0.18, "optB88-vdW": 0.18, "RPBE": 0.17}, {"member": "Mo(110)", "note": "On the lowest proposed path DFT found no saddle, and its start relaxed straight to the products.", "rev-vdW-DF2": 0.0, "r²SCAN+rVV10": 0.0, "optB88-vdW": 0.0, "RPBE": 0.0}, {"member": "NiAl(100)", "rev-vdW-DF2": 0.29, "r²SCAN+rVV10": 0.37, "optB88-vdW": 0.31, "RPBE": 0.41}, {"member": "NiAl(110)", "rev-vdW-DF2": 0.1, "r²SCAN+rVV10": 0.09, "optB88-vdW": 0.12, "RPBE": 0.11}, {"member": "Ni₂Al₃(10-11)", "rev-vdW-DF2": 0.25, "r²SCAN+rVV10": 0.28, "optB88-vdW": 0.22, "RPBE": 0.14}, {"member": "Pt(111)", "note": "The Al–H distance is already 2.12 Å in the minimum before this saddle, as such a bond is stretched in the reactant too. ", "rev-vdW-DF2": 0.04, "r²SCAN+rVV10": 0.06, "optB88-vdW": 0.03, "RPBE": 0.04}, {"member": "Rh(111)", "note": "The Al–H distance is already 2.08 Å in the minimum before this saddle, as such a bond is stretched in the reactant too. AlH2* is 0.18 eV higher in rev-vdW-DF2 in the lowest pose found with no bond past the usual limit.", "rev-vdW-DF2": 0.03, "r²SCAN+rVV10": 0.04, "optB88-vdW": 0.04, "RPBE": 0.04}, {"member": "RhAl(110)", "rev-vdW-DF2": 0.04, "r²SCAN+rVV10": 0.05, "optB88-vdW": 0.05, "RPBE": 0.05}, {"member": "Ru(0001)", "rev-vdW-DF2": 0.06, "r²SCAN+rVV10": 0.08, "optB88-vdW": 0.07, "RPBE": 0.07}, {"member": "RuAl(100)", "rev-vdW-DF2": 0.82, "r²SCAN+rVV10": 1.06, "optB88-vdW": 0.75, "RPBE": 0.86}, {"member": "RuAl(110)", "rev-vdW-DF2": 0.06, "r²SCAN+rVV10": 0.06, "optB88-vdW": 0.07, "RPBE": 0.07}, {"member": "W(110)", "rev-vdW-DF2": 0.08, "r²SCAN+rVV10": 0.07, "optB88-vdW": 0.11, "RPBE": 0.09}, {"member": "γ-TiAl(110)", "note": "In DFT a rough band between a minimum of the reactants and one of the products showed no saddle above both, so the top is the highest minimum on it.", "rev-vdW-DF2": 0.02, "r²SCAN+rVV10": 0.05, "optB88-vdW": 0.06, "RPBE": 0.12}, {"member": "η₂-CuAl(001)", "rev-vdW-DF2": 0.51, "r²SCAN+rVV10": 0.6, "optB88-vdW": 0.56, "RPBE": 0.52}, {"member": "θ-CuAl₂(001)", "note": "The saddle's mode hardly changes the reacting Al–H distance, so it's mainly another motion, such as a turn, a slide or an approach to the slab.", "rev-vdW-DF2": 0.48, "r²SCAN+rVV10": 0.52, "optB88-vdW": 0.5, "RPBE": 0.47}, {"member": "θ-CuAl₂(101)", "rev-vdW-DF2": 0.32, "r²SCAN+rVV10": 0.19, "optB88-vdW": 0.4, "RPBE": 0.25}], "agreement": {"margin": 0.05, "all methods but RPBE": {"on_each_member's_sign": {"agree": 15, "disagree": 0, "too_close_to_tell": 7}, "on_each_pair's_order": {"agree": 162, "disagree": 3, "too_close_to_tell": 66}}, "all methods": {"on_each_member's_sign": {"agree": 15, "disagree": 0, "too_close_to_tell": 7}, "on_each_pair's_order": {"agree": 158, "disagree": 3, "too_close_to_tell": 70}}, "r²SCAN+rVV10 against rev-vdW-DF2": {"on_each_member's_sign": {"agree": 15, "disagree": 0, "too_close_to_tell": 7}, "on_each_pair's_order": {"agree": 163, "disagree": 2, "too_close_to_tell": 66}, "mean_difference": 0.0268, "mean_absolute_difference_as_percent_of_the_mean_size": 22.6, "mean_absolute_difference_in_changes_between_members_as_percent_of_their_mean_size": 30.8}, "optB88-vdW against rev-vdW-DF2": {"on_each_member's_sign": {"agree": 15, "disagree": 0, "too_close_to_tell": 7}, "on_each_pair's_order": {"agree": 173, "disagree": 0, "too_close_to_tell": 58}, "mean_difference": 0.0155, "mean_absolute_difference_as_percent_of_the_mean_size": 11.2, "mean_absolute_difference_in_changes_between_members_as_percent_of_their_mean_size": 12.2}, "RPBE against rev-vdW-DF2": {"on_each_member's_sign": {"agree": 15, "disagree": 0, "too_close_to_tell": 7}, "on_each_pair's_order": {"agree": 165, "disagree": 0, "too_close_to_tell": 66}, "mean_difference": 0.00909, "mean_absolute_difference_as_percent_of_the_mean_size": 14.4, "mean_absolute_difference_in_changes_between_members_as_percent_of_their_mean_size": 20.9}}}]}